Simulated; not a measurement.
{"formula": "C6H7O3F", "space_group": "P1", "property": "spin–orbit splittings at the band edges", "method": {"name": "r²SCAN with spin–orbit coupling", "program": "dft", "known_error": "In our tests on 11 semiconductors with no atom heavier than tellurium, r²SCAN's split-off energies were typically 5% under the measured ones (in Carrier and Wei, arXiv:cond-mat/0403409), while its gaps are usually too narrow, and its spin splittings have had only one test against measurement (Sakano et al., arXiv:1205.3005)."}, "notes": ["The bands, and so the gap, were made self-consistent with spin–orbit coupling, with no atom moved.", "Coordinates of k are in the reciprocal axes of the conventional cell.", "The remaining notes are on the crystal's structure and ground state.", "In a crystal of molecules, the gap in r²SCAN+rVV10 was typically 35 to 45% narrower than by G₀W₀ in our tests."], "structure": {"cell": {"a": 5.076, "b": 5.162, "c": 5.999, "alpha": 68.4, "beta": 67.31, "gamma": 80.18}, "sites": [["C", "1a", 0, 0, 0], ["C", "1a", 0.0142, 0.7435, 0.4496], ["C", "1a", 0.2615, 0.1409, 0.7739], ["C", "1a", 0.3267, 0.753, 0.2686], ["C", "1a", 0.3555, 0.7049, 0.0188], ["C", "1a", 0.9917, 0.0282, 0.2497], ["H", "1a", 0.2393, 0.1719, 0.5919], ["H", "1a", 0.3109, 0.3346, 0.7804], ["H", "1a", 0.4682, 0.5106, -0.0005], ["H", "1a", 0.4998, 0.6604, 0.3406], ["H", "1a", 0.7993, 0.056, 0.9653], ["H", "1a", 0.8514, 0.1949, 0.3066], ["H", "1a", 0.9987, 0.7697, 0.626], ["O", "1a", 0.0769, 0.7118, 0.0155], ["O", "1a", 0.2899, 0.0542, 0.2198], ["O", "1a", 0.4895, 0.9345, 0.8027], ["F", "1a", 0.8423, 0.5253, 0.5167]], "relaxed_in": "r²SCAN+rVV10", "starting_structure": "a measured one from the Crystallography Open Database"}, "values": {"r²SCAN_gap_without_the_coupling_eV": 5.46, "r²SCAN_gap_with_the_coupling_eV": 5.46, "valence_top_at": "near k = (0.44, 0.5, 0.48)", "conduction_bottom_at": "near k = (0.44, 0.44, 0)", "valence_spin_splitting_meV": 0, "valence_spin_splitting_coefficient_α_eV_Å": "under 0.05", "conduction_spin_splitting_meV": 0, "conduction_spin_splitting_coefficient_α_eV_Å": "under 0.05"}, "ground_state": {"method": "r²SCAN+rVV10", "program": "dft", "energy_above_hull_meV_per_atom": 404, "magnetic_order": "none"}, "notes_on_the_results": {"notes": ["Without the coupling, neither edge is a threefold level that lies clear of the other bands, so no split-off energy is given.", "Spins at the valence edge: the band's two branches lie within 1 meV of each other. Near the zone-boundary point k = (0.5, 0.5, 0.5) they have no splitting that is linear in k, or one with a coefficient under 0.05 eV Å. The fit gives about 0.005, which is too small to be resolved here.", "Spins at the conduction edge: the band's two branches lie within 1 meV of each other. Near the zone-boundary point k = (0.5, 0.5, 0) they have no splitting that is linear in k, or one with a coefficient under 0.05 eV Å.", "The remaining notes are on the crystal's structure and ground state.", "Its volume ends 6% smaller than in the measured structure from which it began. The calculation leaves out thermal and zero-point expansion.", "Another structure of this formula, a measured one (COD 7152128) in space group P2_12_12_1, made of separate C₆H₇O₃F molecules whose atoms are bonded differently, lies 29 meV per atom below the crystal."]}, "run_times": {"this_property": ["r²SCAN single point (17 atoms, 72 k-points): 9 s on 4 vCPUs (Intel Xeon).", "r²SCAN single point (17 atoms, 294 k-points): 6 s on 16 vCPUs (AMD EPYC).", "r²SCAN single point with band energies (17 atoms, 72 k-points, bands at 198 k-points): 18 s on 16 vCPUs (Intel Xeon).", "r²SCAN single point with band energies (17 atoms, 72 k-points, bands at 15 k-points): 13 s on 4 vCPUs (Intel Xeon).", "r²SCAN+SOC single point with band energies (17 atoms, 72 k-points, with a search for the band edges over many further k-points): 14 s on 16 vCPUs (AMD EPYC).", "Together these used 12 vCPU-minutes."]}}